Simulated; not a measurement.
{"formula": "Li4MnFe3(BO3)4", "space_group": "P1", "property": "refractive index and optical absorption", "method": {"name": "r²SCAN+U by independent particles, moved to HSE06's gap, without excitons, local fields, phonons or spin–orbit coupling", "program": "dft", "known_error": "We have no test on magnets, and in our tests on 54 other crystals with direct gaps over 1.2 eV, it missed the refractive index measured below the gap by 3% on average."}, "notes": ["In a magnet one shift for all transitions is crude, and those within an ion's own shell, which colour many such crystals, are missing.", "The onsets share the error of HSE06's gap. In our tests on 44 magnetic insulators of 3d metals, HSE06 missed the measured gap, mostly an edge of absorption, by 0.7 eV on average, and was usually too wide.", "The remaining notes are on the crystal's structure and ground state.", "In our tests on oxides, the gap in r²SCAN with a U missed measured ones by 0.5 eV on average, and was about as often too wide as too narrow.", "r²SCAN+U can choose the wrong magnetic order, or give one to a crystal that really has none."], "caution": "The crystal's structure or ground state is in some doubt; see the notes after the results.", "structure": {"cell": {"a": 5.166, "b": 5.158, "c": 10.193, "alpha": 90.54, "beta": 90.74, "gamma": 119.95}, "sites": [["Li", "1a", 0, 0, 0], ["Li", "1a", 0.0129, 0.9886, 0.498], ["Li", "1a", 0.3235, 0.3314, 0.2509], ["Li", "1a", 0.34, 0.3068, 0.7508], ["Mn", "1a", 0.3337, 0.6582, 0.9684], ["Fe", "1a", 0.671, 0.9727, 0.716], ["Fe", "1a", 0.6614, 0.3241, 0.4699], ["Fe", "1a", 0.9826, 0.6543, 0.219], ["B", "1a", 0.3355, 0.6599, 0.4601], ["B", "1a", 0.6669, 0.9919, 0.2125], ["B", "1a", 0.6667, 0.3199, 0.9593], ["B", "1a", 1.0014, 0.6515, 0.7089], ["O", "1a", 0.0264, 0.9293, 0.6947], ["O", "1a", 0.0852, 0.6831, 0.4327], ["O", "1a", 0.2476, 0.6305, 0.7468], ["O", "1a", 0.3166, 0.3844, 0.4469], ["O", "1a", 0.3893, 0.2918, 0.9447], ["O", "1a", 0.4111, 0.7218, 0.1844], ["O", "1a", 0.6028, 0.9083, 0.4985], ["O", "1a", 0.6455, 0.2384, 0.2504], ["O", "1a", 0.7028, 0.0765, 0.9296], ["O", "1a", 0.7292, 0.3961, 0.6825], ["O", "1a", 0.9091, 0.5874, 0.0016], ["O", "1a", 0.9443, 0.0174, 0.1985]], "relaxed_in": "r²SCAN+U (U = 1.7 eV on Mn and 2.5 eV on Fe)", "starting_structure": "a calculated one from the Materials Project"}, "values": {"refractive_index_at_long_wavelengths": 1.74, "electronic_permittivity": 3.03, "refractive_index_at_589_nm": 1.77, "refractive_index_at_589_nm_by_polarisation": {"at 16° from c": 1.74, "at 29° from a": 1.78, "at 8° from b": 1.78}, "birefringence_at_long_wavelengths": 0.041, "birefringence_at_589_nm": 0.042, "abbe_number": 42, "onset_of_direct_absorption_at_1_per_μm_eV": 3.83, "onset_above_band_gap_eV": 0.22, "onset_of_direct_absorption_at_10_per_μm_eV": 6.18, "direct_absorption_at_589_nm_per_μm": 0, "efficiency_of_an_ideal_solar_cell_0.5_μm_thick_by_direct_absorption_percent": 0.2}, "ground_state": {"method": "r²SCAN+U", "program": "dft", "energy_above_hull_meV_per_atom": 2, "magnetic_order": "antiferromagnetic"}, "notes_on_the_results": {"notes": ["Every transition is moved up by 0.63 eV, which makes the least direct gap 3.62 eV, as in HSE06. That is also its band gap, to within 0.02 eV.", "The transition across r²SCAN+U's least direct gap is forbidden or nearly so: its Kane energy 2|p|²/m is under 0.01 eV. No transition at that point up to 3.0 eV higher has a mean Kane energy of 1 eV.", "Some polarisation reaches 1 per μm at 3.76 eV, and each has done so by 4.67 eV. But they don't all reach it at once until 5.11 eV.", "The remaining notes are on the crystal's structure and ground state.", "The lowest calculated mixture of competing phases rests on the fitted energy of Fe, with which that metal's compounds are usually off by 0.1 eV for each of its atoms, and seldom by over 0.3. Alloys and other metal-rich compounds of Fe are left out in r²SCAN+U, and one of them might lower the mixture."]}, "run_times": {"this_property": ["HSE06 single point with band energies (48 atoms, 16 k-points, bands at 4 k-points, spin-polarised): 3.2 min on 16 vCPUs (AMD EPYC).", "r²SCAN+U single point with independent-particle optics (48 atoms, 84 k-points, 314 bands, k·p interpolation between the k-points, spin-polarised): 3.7 min on 16 vCPUs (AMD EPYC).", "r²SCAN+U single point with independent-particle optics (48 atoms, 84 k-points, 1 k-point for the optics, 107 empty bands, spin-polarised): 4.6 min on 16 vCPUs (AMD EPYC).", "Together these used 3.1 vCPU-hours."]}}